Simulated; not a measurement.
{"material": "amorphous SiO₂/largely crystalline HfO₂ with an oxide layer of 75% Hg and 25% Ta", "family": "dipole layers between amorphous silica and largely crystalline hafnia", "design": {"dopant": "Hg", "codopant": "Ta", "share": 25}, "added_cations_1e14_per_cm2": {"Hg": 5.44, "Ta": 1.81}, "method": "Learned potentials made this structure. NEP89 quenched the two films, and PET-MAD relaxed them, and then, with every mass set to 25 u, melted the middle of the stack at 5000 K, held it at 3200 K for 4.5 ps, cooled it to 1400 K in 9 ps and then to 100 K, and relaxed it. r²SCAN at 500 eV (PAW, Γ point, dipole correction) then relaxed it for up to 12 steps, towards 0.12 eV/Å. Atoms tagged 0 stayed where the potentials put them, and those tagged 2 moved as one body. The undoped stacks' and crystalline oxides' values were calculated beforehand in the DFT code, with the same PAW files. A threshold shift is the vacuum step of a blank, which is the same stack with a layer of HfO₂, less this stack's.", "check_against_measurements": "This method missed its check: for six elements, differences between mean shifts were 0.32 V off, where 0.25 was allowed and predicting no change gives 0.44. That supports a large change's direction, and not its size. The other quantities are unchecked. No measured shift was compared for Hg.", "limits": "There is no silicon channel, gate metal or fixed charge, and the layer was put at the interface by hand. The potentials have no explicit long-range electrostatics. PET-MAD's energies favour large dipoles more than r²SCAN's do, so it probably exaggerates differences between layers. The slab's free faces can set its gap. The melt's height is fixed by an assumed volume for each oxide, which the added thickness mostly repeats.", "note": "This is one small glass. Its step scatters from glass to glass by 0.6 to 1.2 V, depending on the layer, so only the mean of many is a prediction. A state's shares are as the DFT code divides it among the atoms, and another division would give other shares.", "zero_of_the_shifts": "The blank only adds HfO₂ to HfO₂, which should shift nothing, yet its vacuum step lies 0.26 ± 0.05 V from that of the stack with no layer, for an unknown cause. So the zero of these shifts is unsure by about that much, and those from the blank were mostly more negative than the measured ones.", "r2SCAN": {"vacuum_step_hafnia_less_silica_eV": 0.003, "slab_gap_eV": 1.552, "highest_filled_state_shares": {"O": 0.95, "Si": 0.0, "Hf": 0.05, "Ta": 0.0, "Hg": 0.0}, "lowest_empty_state_shares": {"O": 0.49, "Si": 0.02, "Hf": 0.02, "Ta": 0.01, "Hg": 0.46}, "threshold_shift_V": -1.464, "largest_force_left_eV_per_angstrom": 0.688, "dopants": {"Hg": {"effective_coordination_number": 2.53, "oxygen_bond_angstrom": 2.124, "share_of_its_oxygens_on_Si": 0.27, "share_of_its_oxygens_on_Hf": 0.64}, "Ta": {"effective_coordination_number": 5.3, "oxygen_bond_angstrom": 1.958, "share_of_its_oxygens_on_Si": 0.08, "share_of_its_oxygens_on_Hf": 0.83}}, "Si_O_Si_bridges": 46, "oxygens_on_one_Si": 4, "O_O_bonds": 0}, "structure_from_the_learned_potentials": {"cell_angstrom": [10.5, 10.5, 29.0], "elements": "O Si O O O O O O O O O O O Si Si Si O O Si Si O O O O Si Si O Si Si O Si O Si O O O O Si O Si Si O O O Si O O O O O Si O O O O O O O Si O Si O Si O O Si Si Si Si O O O Hf O O Hf Hf O O O O O O O O O O O O Hf O O O Hf O Hf O O O O O O Hf O Hf O O Hf Hf Hf O O Hf O O O Hf Hf O O O O Hf O Hf Hf O Hf O Hf O Hf O O Hf Hf O O O Hf O O O Hf Ta O O O O Hg Hg O O Hg Hg O O O O Hg O Hg Ta", "tags": "0110011100010000110011011111000110010011100000101001011000011110001100111112112222211121222111121121222111221121222211221121212211222112221112121111111111111111111", "positions_angstrom": [[9.02, 7.674, 5.947], [8.071, 8.078, 12.158], [3.23, 7.378, 10.579], [6.569, 7.898, 8.556], [5.704, 0.952, 7.598], [3.082, 1.544, 12.595], [6.92, 6.94, 12.437], [2.39, 1.42, 10.027], [7.184, 9.766, 6.009], [5.627, 4.313, 5.381], [6.888, 3.154, 7.265], [0.896, 2.858, 11.629], [9.786, 10.264, 5.906], [10.114, 6.482, 6.285], [3.222, 9.884, 6.227], [6.782, 3.162, 5.637], [9.6, 7.674, 12.674], [1.828, 6.866, 12.732], [4.653, 4.762, 6.646], [9.652, 3.538, 5.921], [5.747, 5.97, 10.27], [0.62, 7.329, 10.457], [3.261, 10.345, 7.779], [5.709, 2.344, 9.654], [5.943, 5.755, 11.867], [1.965, 7.83, 9.642], [1.86, 9.424, 9.558], [0.335, 6.866, 12.006], [9.175, 4.836, 8.543], [6.327, 1.685, 5.146], [5.993, 0.391, 6.074], [7.008, 10.384, 9.677], [4.587, 0.959, 12.887], [0.166, 2.249, 5.78], [3.303, 5.57, 6.222], [10.372, 5.31, 12.089], [5.41, 5.811, 7.612], [2.508, 6.942, 6.639], [5.144, 0.434, 11.43], [6.961, 2.8, 12.719], [7.638, 8.964, 9.215], [2.224, 7.022, 8.231], [3.272, 8.268, 6.146], [9.987, 6.098, 7.877], [8.67, 9.215, 6.437], [1.891, 0.118, 5.605], [8.232, 8.249, 10.537], [4.352, 3.371, 7.483], [7.393, 1.861, 11.431], [10.084, 5.055, 5.474], [0.534, 0.724, 6.309], [10.115, 4.332, 9.787], [1.067, 7.062, 5.927], [0.836, 0.286, 12.024], [6.626, 4.342, 12.269], [8.748, 9.251, 8.059], [8.274, 3.358, 5.065], [9.363, 3.619, 7.504], [5.638, 2.512, 8.071], [0.006, 7.996, 16.359], [6.312, 1.069, 10.519], [4.383, 5.849, 12.412], [0.652, 4.337, 11.049], [4.597, 10.316, 5.506], [0.81, 0.624, 7.938], [6.348, 6.304, 8.812], [1.788, 1.495, 11.591], [2.966, 6.228, 11.694], [2.168, 0.381, 8.828], [7.698, 5.417, 8.807], [7.711, 9.45, 12.915], [2.185, 4.977, 10.937], [8.981, 9.509, 16.478], [0.233, 8.934, 20.271], [3.672, 1.048, 20.034], [1.938, 0.893, 23.502], [1.944, 10.482, 19.778], [0.173, 6.388, 20.035], [3.686, 7.292, 23.934], [3.686, 10.099, 23.874], [7.185, 10.101, 23.882], [7.188, 2.042, 23.933], [3.687, 4.85, 23.88], [5.22, 9.092, 18.237], [9.088, 4.137, 18.285], [5.43, 6.585, 18.193], [8.927, 4.896, 21.926], [3.541, 7.263, 16.321], [8.936, 7.618, 22.118], [8.936, 0.896, 23.504], [5.435, 10.144, 21.921], [1.789, 6.621, 18.257], [3.664, 6.281, 19.975], [5.4, 10.445, 19.759], [5.389, 1.396, 18.252], [1.937, 6.144, 23.507], [7.395, 8.218, 16.092], [1.964, 1.396, 18.248], [8.926, 10.145, 21.92], [7.757, 9.822, 18.017], [7.185, 4.852, 23.888], [5.436, 4.896, 21.925], [5.438, 0.894, 23.506], [7.124, 1.067, 20.088], [5.453, 5.21, 19.79], [3.686, 8.984, 20.285], [3.687, 2.04, 23.932], [0.188, 3.48, 22.406], [0.204, 2.607, 18.582], [1.892, 5.193, 19.842], [1.934, 4.892, 21.924], [10.167, 9.74, 18.082], [3.689, 8.73, 22.403], [1.938, 2.365, 22.115], [5.437, 7.617, 22.121], [1.934, 10.14, 21.919], [3.691, 7.715, 18.505], [8.933, 5.312, 19.816], [0.185, 10.1, 23.872], [0.188, 7.292, 23.932], [0.216, 1.073, 20.075], [7.136, 8.966, 20.254], [0.188, 8.729, 22.402], [3.486, 3.109, 16.39], [7.187, 3.485, 22.409], [8.897, 0.011, 19.704], [7.188, 7.294, 23.935], [3.688, 3.481, 22.406], [3.679, 3.76, 20.272], [7.08, 2.552, 18.585], [0.189, 2.041, 23.931], [8.936, 6.146, 23.51], [5.439, 2.368, 22.12], [7.177, 6.336, 19.927], [6.982, 7.899, 18.476], [5.438, 6.145, 23.51], [8.937, 2.369, 22.118], [0.186, 4.85, 23.877], [0.082, 2.492, 16.453], [3.695, 2.608, 18.523], [7.195, 3.809, 20.256], [1.937, 7.614, 22.117], [8.914, 1.612, 18.446], [7.186, 8.734, 22.406], [0.344, 7.878, 18.606], [8.992, 7.202, 18.355], [1.904, 3.911, 18.365], [9.072, 0.57, 15.264], [7.419, 2.688, 16.533], [6.0, 9.262, 15.019], [2.489, 9.138, 15.68], [5.41, 3.894, 18.325], [5.569, 2.194, 13.318], [9.452, 0.21, 12.843], [2.199, 1.28, 15.809], [8.226, 2.572, 13.665], [9.202, 4.482, 15.088], [2.06, 9.05, 18.31], [4.551, 10.288, 14.0], [3.432, 5.167, 16.233], [0.192, 3.82, 20.316], [9.859, 6.183, 15.756], [8.921, 2.662, 15.528]]}, "structure_after_r2SCAN": {"cell_angstrom": [10.5, 10.5, 29.0], "elements": "O Si O O O O O O O O O O O Si Si Si O O Si Si O O O O Si Si O Si Si O Si O Si O O O O Si O Si Si O O O Si O O O O O Si O O O O O O O Si O Si O Si O O Si Si Si Si O O O Hf O O Hf Hf O O O O O O O O O O O O Hf O O O Hf O Hf O O O O O O Hf O Hf O O Hf Hf Hf O O Hf O O O Hf Hf O O O O Hf O Hf Hf O Hf O Hf O Hf O O Hf Hf O O O Hf O O O Hf Ta O O O O Hg Hg O O Hg Hg O O O O Hg O Hg Ta", "tags": "0110011100010000110011011111000110010011100000101001011000011110001100111112112222211121222111121121222111221121222211221121212211222112221112121111111111111111111", "positions_angstrom": [[9.02, 7.674, 5.947], [8.086, 8.162, 12.101], [3.202, 7.423, 10.58], [6.569, 7.898, 8.556], [5.704, 0.952, 7.598], [3.244, 1.977, 12.53], [6.868, 7.106, 12.44], [2.424, 1.435, 10.013], [7.184, 9.766, 6.009], [5.627, 4.313, 5.381], [6.888, 3.154, 7.265], [0.864, 2.872, 11.579], [9.786, 10.264, 5.906], [10.114, 6.482, 6.285], [3.222, 9.884, 6.227], [6.782, 3.162, 5.637], [9.586, 7.709, 12.653], [1.772, 6.919, 12.708], [4.653, 4.762, 6.646], [9.652, 3.538, 5.921], [5.69, 6.08, 10.258], [0.598, 7.354, 10.416], [3.261, 10.345, 7.779], [5.784, 2.359, 9.652], [5.897, 5.916, 11.846], [1.952, 7.85, 9.62], [1.831, 9.445, 9.566], [0.295, 6.886, 11.954], [9.175, 4.836, 8.543], [6.327, 1.685, 5.146], [5.993, 0.391, 6.074], [7.002, 10.363, 9.73], [4.668, 1.266, 12.913], [0.166, 2.249, 5.78], [3.303, 5.57, 6.222], [10.332, 5.346, 12.0], [5.41, 5.811, 7.612], [2.508, 6.942, 6.639], [5.19, 0.576, 11.518], [7.101, 3.024, 12.596], [7.632, 8.961, 9.204], [2.224, 7.022, 8.231], [3.272, 8.268, 6.146], [9.987, 6.098, 7.877], [8.67, 9.215, 6.437], [1.891, 0.118, 5.605], [8.27, 8.201, 10.481], [4.352, 3.371, 7.483], [7.49, 1.928, 11.41], [10.084, 5.055, 5.474], [0.534, 0.724, 6.309], [10.138, 4.324, 9.748], [1.067, 7.062, 5.927], [1.182, 0.367, 12.255], [6.556, 4.479, 12.118], [8.748, 9.251, 8.059], [8.274, 3.358, 5.065], [9.363, 3.619, 7.504], [5.638, 2.512, 8.071], [0.817, 8.832, 15.768], [6.384, 1.107, 10.551], [4.355, 5.98, 12.446], [0.649, 4.364, 11.014], [4.597, 10.316, 5.506], [0.81, 0.624, 7.938], [6.348, 6.304, 8.812], [1.919, 1.629, 11.59], [2.935, 6.286, 11.698], [2.168, 0.381, 8.828], [7.698, 5.417, 8.807], [7.842, 9.651, 12.683], [2.19, 4.998, 10.972], [9.57, 10.245, 16.026], [1.068, 9.808, 19.716], [4.386, 1.928, 19.544], [2.662, 1.78, 22.969], [2.662, 11.357, 19.228], [0.873, 7.26, 19.474], [4.411, 8.179, 23.4], [4.411, 10.986, 23.341], [7.91, 10.988, 23.349], [7.913, 2.93, 23.399], [4.412, 5.737, 23.346], [5.936, 9.942, 17.7], [9.972, 5.053, 17.665], [6.108, 7.45, 17.691], [9.652, 5.784, 21.393], [4.35, 8.167, 15.804], [9.66, 8.505, 21.585], [9.661, 1.783, 22.971], [6.16, 11.032, 21.388], [2.546, 7.518, 17.747], [4.376, 7.151, 19.488], [6.124, 11.299, 19.25], [6.073, 2.244, 17.75], [2.662, 7.031, 22.973], [8.075, 8.85, 15.759], [2.682, 2.294, 17.722], [9.65, 11.032, 21.387], [8.398, 10.726, 17.509], [7.909, 5.739, 23.354], [6.16, 5.783, 21.392], [6.163, 1.782, 22.973], [7.834, 1.943, 19.57], [6.177, 6.088, 19.29], [4.347, 9.881, 19.706], [4.411, 2.927, 23.399], [0.912, 4.368, 21.873], [0.912, 3.45, 18.098], [2.617, 6.052, 19.301], [2.659, 5.779, 21.391], [10.836, 10.579, 17.54], [4.413, 9.617, 21.87], [2.662, 3.253, 21.582], [6.162, 8.504, 21.588], [2.659, 11.028, 21.386], [4.387, 8.597, 18.068], [9.68, 6.113, 19.282], [0.909, 10.987, 23.339], [0.912, 8.179, 23.399], [0.9, 1.922, 19.523], [7.86, 9.839, 19.713], [0.912, 9.616, 21.869], [4.54, 4.075, 15.749], [7.912, 4.373, 21.876], [9.582, 0.903, 19.187], [7.913, 8.181, 23.402], [4.412, 4.368, 21.873], [4.364, 4.642, 19.743], [7.732, 3.391, 18.092], [0.913, 2.928, 23.398], [9.66, 7.033, 22.976], [6.164, 3.255, 21.587], [7.944, 7.186, 19.341], [7.7, 8.73, 17.965], [6.162, 7.032, 22.977], [9.662, 3.256, 21.585], [0.91, 5.737, 23.344], [0.764, 3.039, 15.827], [4.406, 3.443, 18.124], [7.957, 4.683, 19.685], [2.661, 8.502, 21.584], [9.602, 2.515, 17.876], [7.911, 9.622, 21.873], [1.071, 8.749, 18.111], [9.75, 8.123, 17.714], [2.658, 4.789, 17.746], [9.578, 1.27, 14.772], [7.973, 3.532, 16.032], [6.235, 9.524, 15.049], [2.781, 9.911, 15.236], [6.081, 4.76, 17.82], [5.815, 2.345, 13.343], [9.698, 0.151, 12.598], [2.665, 3.514, 15.315], [8.479, 3.225, 13.331], [9.946, 5.134, 14.739], [2.788, 9.966, 17.609], [4.498, 10.702, 14.126], [4.452, 6.133, 15.753], [0.943, 4.679, 19.756], [10.644, 6.885, 15.36], [9.427, 3.342, 15.009]]}, "run_times": ["melt and quench of 2 cells with the learned potential PET-MAD, 64 runs (163 atoms): 2,090 to 4,747 s each on 4 vCPUs (AMD EPYC, Intel Xeon).", "r²SCAN relaxation, 121 runs (163 atoms): 178 to 1,068 s each on 16 vCPUs (AMD EPYC, Intel Xeon).", "HSE06 single point, 3 runs (163 atoms): 569 to 988 s each on 16 vCPUs (AMD EPYC, Intel Xeon)."]}